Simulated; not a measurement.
{"formula": "BaCu2GeSe4", "space_group": "P3_121", "property": "band gap under pressure", "method": {"name": "r²SCAN+rVV10, from cells of slightly less and more volume with the shape and atoms relaxed, at 0 K", "program": "dft", "known_error": "In our tests of r²SCAN on nine mostly stiff crystals without moments, the gap's dE/d ln V was on average 1.0 eV from the measured one and its dE/dP 7 meV per GPa, though a soft crystal's error per GPa can be many times that."}, "notes": ["The remaining notes are on the crystal's structure and ground state.", "r²SCAN+rVV10 puts Cu's and Ag's filled d levels too high, so such a compound's gap is typically 0.6 to 1.1 eV too narrow, and can close."], "values": {"gap_slope_with_pressure_meV_per_GPa": 74.3, "gap_slope_with_log_volume_eV": -3.98, "least_direct_gap_slope_with_log_volume_eV": -3.9, "hydrostatic_bulk_modulus_GPa": 53.5}, "structure": {"cell": {"a": 6.493, "c": 16.159}, "sites": [["Ba", "3a", 0.4508, 0, "1/3"], ["Cu", "6c", 0.0752, 0.4289, 0.4217], ["Ge", "3b", 0.2866, 0, "5/6"], ["Se", "6c", 0.0372, 0.5317, 0.0517], ["Se", "6c", 0.1054, 0.7706, 0.4965]], "relaxed_in": "r²SCAN+rVV10", "starting_structure": "a calculated one from the Materials Project"}, "ground_state": {"method": "r²SCAN+rVV10", "program": "dft", "energy_above_hull_meV_per_atom": 10, "band_gap_eV": 0.86, "magnetic_order": "none"}, "notes_on_the_results": {"notes": ["With 2% less and more volume (steps of 0.02 in ln V), and the shape and atoms relaxed, the pressure changes by +1.12 and −1.02 GPa, which is a bulk modulus of 53.5 GPa. Each 1% of volume changes a by 0.35% and c by 0.30%.", "The r²SCAN+rVV10 gap changes by +82 meV when squeezed and by −77 meV when stretched, so dE/d ln V is −3.98 eV and dE/dP is 74.3 meV per GPa.", "The least direct gap changes by +81 meV when squeezed and by −75 meV when stretched, so its dE/d ln V is −3.90 eV and its dE/dP is 72.9 meV per GPa."]}, "run_times": {"this_property": ["r²SCAN+rVV10 relaxation in a fixed cell, 5 runs (24 atoms, 72 k-points): from 32 s (1 step) to 84 s (5 steps) on 16 vCPUs (AMD EPYC), summing to 5.2 min.", "r²SCAN+rVV10 single point with band energies, 3 runs (24 atoms, 50 k-points, bands at 21 k-points): 30 to 40 s each on 16 vCPUs (AMD EPYC), summing to 1.7 min.", "Together these used 1.8 vCPU-hours."]}}